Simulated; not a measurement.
{"material": "amorphous Si₆₈H₁₄O₁₀N₈ at 2.371 g/cm³", "family": "covalent amorphous films", "design": {"base": "Si", "second": "H", "second_percent": 14, "third": "N", "third_percent": 8, "fourth": "O", "fourth_percent": 10, "packing": 100}, "nominal_atomic_percent": {"H": 14.0, "N": 8.0, "O": 10.0, "Si": 68.0}, "method": "One cell of this glass, which learned potentials quenched from the melt and DFT then relaxed. One cell's values scatter about the glass's. Springs hindered gas molecules from forming while it was hot, and O from bonding to C or H. The density is an input. So fast a quench leaves far more dangling bonds than a real film has, and the composition may really crystallise or unmix. VASP then calculated the cells in r²SCAN+rVV10 at one k-point, without spin. A cell counts as relaxed if no force is over 0.15 eV/Å. A learned potential proposes how the ions follow a strain or a field, and directions in which it slides are pinned. That can leave one cell's modulus a fifth too high. The moduli are Voigt's averages, an upper bound. Neighbours are counted within 0.4 Å of the sum of their covalent radii but not across four-membered rings, and their means are over the atoms other than hydrogen. The mean bond length averages each kind of bond's median, and leaves out bonds to hydrogen. The formation energy is from the elements' crystals and molecules, whose runs had their own cutoff and k-meshes, with no correction. The electrons' responses are plain r²SCAN's. The spectrum is of independent electrons on a finer mesh, with the empty bands raised by HSE06's shift. The index is at 633 nm, from ε∞ in a finite field, with that spectrum's dispersion. A defect's absorption can pull a cell's index below √ε∞.", "check_against_measurements": {"summary": "Against measurements on deposited films, at their measured densities, this method's mean error, and its root-mean-square error in a change, were: Young's modulus 15% high and 31% (9 cases, and 4 with no value); index 31% high and 76% (10 cases, and 7 with no value); dielectric constant κ 4% low and 23% (13 cases, and 1 with no value). Over amorphous materials of all sorts, they were 1% high and 2% for 50 bond lengths, and 1% high and 13% for 53 coordination numbers. The index did no better than predicting no change. No formation energy or thermal conductivity was compared.", "properties": {"Young's modulus": {"bar": "missed, with an error in a change of 31%, against a bar of 22% and 143% for predicting no change", "least_change_taken_as_resolved": "37%"}, "dielectric constant κ": {"bar": "missed, with an error in a change of 23%, against a bar of 15% and 40% for predicting no change", "least_change_taken_as_resolved": "27%"}, "mean bond length": {"bar": "missed, with an error in a change of 2.7% among films, against a bar of 2% and 22% for predicting no change", "least_change_taken_as_resolved": "4%"}, "mean coordination number": {"bar": "missed, with an error in a change of 13% (15% among films), against a bar of 10% and 69% for predicting no change", "least_change_taken_as_resolved": "17%"}}, "failed": {"refractive index": "an error in a change of 76%, against a bar of 3.5% and 18% for predicting no change"}}, "atoms_in_the_cell": {"H": 15, "N": 9, "O": 11, "Si": 74}, "density_g_per_cm3": 2.371, "youngs_modulus_gpa": 99.746, "mean_coordination": 3.628, "mean_bond_length_angstrom": 2.16, "formation_energy_ev_per_atom": -0.361, "pressure_gpa": 1.585, "bulk_modulus_gpa": 65.984, "shear_modulus_gpa": 39.961, "hse06_gap_between_levels_at_gamma_ev": 0.729, "failures": ["It gave no response to a field. Its ε∞ was very uneven or far too large, as a level in the gap can make it, and is left out."], "structure_from_the_learned_potential": {"cubic_cell_side_angstrom": 11.882, "positions_angstrom": {"H": [[5.372, 3.071, 11.721], [0.226, 6.396, 6.213], [1.756, 6.583, 0.644], [6.385, 4.382, 7.793], [5.345, 2.208, 7.617], [0.38, 4.273, 11.812], [0.81, 10.649, 5.038], [4.022, 3.037, 1.749], [11.338, 10.584, 3.264], [3.534, 3.572, 8.752], [4.464, 5.772, 9.162], [6.483, 7.041, 7.386], [4.225, 1.129, 2.245], [8.268, 2.589, 7.33], [6.257, 4.962, 0.914]], "N": [[9.676, 3.125, 10.51], [2.111, 11.676, 0.335], [2.28, 5.113, 10.434], [3.164, 11.467, 4.545], [2.372, 2.632, 11.65], [10.715, 5.448, 8.98], [0.33, 3.057, 9.546], [1.868, 0.886, 9.703], [11.583, 1.114, 11.439]], "O": [[4.09, 2.134, 4.364], [5.549, 6.384, 3.889], [6.076, 3.917, 4.602], [2.458, 5.622, 7.711], [7.707, 5.204, 2.966], [3.729, 4.659, 3.585], [3.298, 7.234, 2.717], [3.358, 6.577, 5.327], [1.492, 4.822, 5.359], [7.601, 5.98, 5.482], [3.937, 4.14, 6.118]], "Si": [[8.564, 0.705, 0.605], [9.546, 8.206, 8.452], [6.628, 3.606, 0.443], [7.317, 0.948, 10.456], [8.377, 11.68, 4.69], [2.777, 5.294, 6.176], [7.925, 3.2, 10.427], [8.366, 6.539, 2.19], [5.441, 0.848, 7.013], [0.596, 3.501, 4.986], [2.795, 1.033, 11.145], [6.176, 8.202, 8.278], [3.124, 8.693, 10.541], [7.226, 4.808, 8.937], [8.785, 9.429, 4.517], [0.881, 8.785, 9.826], [2.726, 3.517, 1.259], [10.844, 11.725, 8.337], [6.759, 5.359, 4.267], [10.725, 6.134, 1.991], [5.577, 0.576, 2.021], [11.389, 9.612, 11.663], [10.678, 7.286, 11.843], [2.915, 10.135, 0.601], [10.021, 8.329, 6.137], [6.479, 6.576, 10.227], [10.74, 3.727, 1.81], [6.899, 9.568, 6.355], [5.533, 9.251, 4.529], [10.269, 2.195, 0.001], [0.387, 11.723, 0.58], [7.937, 8.912, 11.695], [7.356, 2.096, 2.056], [3.937, 6.272, 3.824], [1.486, 0.053, 4.651], [3.227, 4.991, 9.027], [10.875, 1.088, 6.398], [4.648, 7.156, 11.608], [6.242, 11.358, 3.87], [9.721, 2.927, 7.181], [10.443, 9.479, 2.818], [7.522, 11.782, 6.83], [8.53, 11.565, 8.892], [4.473, 3.647, 4.66], [0.273, 0.717, 2.782], [5.021, 0.212, 10.525], [0.212, 1.311, 9.786], [4.509, 0.611, 4.905], [10.666, 3.744, 9.2], [5.984, 8.727, 0.968], [9.17, 5.911, 8.219], [3.933, 8.996, 8.292], [2.227, 0.249, 8.16], [10.153, 4.115, 5.231], [1.315, 3.725, 10.798], [7.873, 9.415, 9.438], [8.375, 6.635, 11.727], [3.219, 9.722, 4.577], [0.314, 7.731, 5.588], [4.367, 11.293, 8.418], [2.838, 5.674, 0.155], [1.246, 1.619, 6.338], [9.194, 2.962, 3.412], [5.109, 10.775, 0.536], [2.318, 8.645, 2.616], [10.233, 1.018, 4.108], [0.15, 7.757, 3.178], [0.821, 10.264, 8.021], [7.149, 8.482, 3.004], [0.886, 2.987, 2.696], [9.41, 10.358, 0.827], [11.212, 7.01, 9.629], [2.11, 8.968, 6.545], [9.224, 6.131, 5.901]]}}, "structure_relaxed_by_dft": {"cubic_cell_side_angstrom": 11.882, "positions_angstrom": {"H": [[5.407, 3.02, 11.665], [11.769, 6.505, 6.335], [1.732, 6.641, 0.684], [6.419, 4.305, 7.731], [5.735, 2.077, 7.623], [0.396, 4.336, 11.818], [0.787, 10.706, 5.09], [4.045, 3.101, 1.764], [11.614, 10.589, 3.101], [3.595, 3.663, 8.771], [4.484, 5.884, 9.19], [5.69, 6.719, 7.268], [4.2, 1.132, 2.217], [8.297, 2.613, 7.403], [6.118, 4.92, 0.944]], "N": [[9.719, 3.192, 10.495], [2.198, 11.761, 0.348], [2.313, 5.186, 10.462], [3.214, 11.41, 4.656], [2.412, 2.695, 11.658], [10.703, 5.544, 8.976], [0.374, 3.141, 9.524], [1.918, 0.954, 9.71], [11.66, 1.245, 11.463]], "O": [[3.986, 2.076, 4.439], [5.543, 6.296, 3.932], [5.977, 3.8, 4.608], [2.475, 5.72, 7.754], [7.656, 5.093, 3.0], [3.647, 4.638, 3.626], [3.39, 7.22, 2.69], [3.32, 6.606, 5.315], [1.373, 4.936, 5.483], [7.528, 5.777, 5.549], [3.826, 4.142, 6.141]], "Si": [[8.544, 0.765, 0.515], [9.468, 8.306, 8.41], [6.624, 3.62, 0.423], [7.331, 1.017, 10.382], [8.433, 11.561, 4.624], [2.732, 5.363, 6.214], [7.961, 3.27, 10.403], [8.267, 6.43, 2.198], [5.628, 0.721, 6.996], [0.603, 3.569, 5.0], [2.871, 1.104, 11.14], [6.012, 7.929, 8.138], [3.167, 8.742, 10.568], [7.214, 4.809, 8.881], [8.976, 9.434, 3.917], [0.906, 8.792, 10.027], [2.743, 3.569, 1.273], [10.893, 11.77, 8.391], [6.703, 5.222, 4.302], [10.65, 6.169, 1.944], [5.567, 0.587, 2.008], [11.482, 9.689, 0.068], [10.304, 7.283, 11.776], [2.985, 10.201, 0.623], [9.589, 8.344, 5.945], [6.381, 6.559, 10.136], [10.736, 3.766, 1.808], [7.15, 9.164, 6.439], [5.687, 9.27, 4.587], [10.293, 2.267, 11.882], [0.472, 11.871, 0.6], [8.095, 8.778, 11.614], [7.364, 2.092, 2.034], [3.937, 6.247, 3.84], [1.549, 0.056, 4.681], [3.259, 5.081, 9.054], [10.91, 1.117, 6.445], [4.644, 7.188, 11.62], [6.269, 11.416, 3.861], [9.739, 2.955, 7.197], [10.866, 9.452, 2.484], [7.636, 11.438, 6.836], [8.614, 11.539, 8.963], [4.365, 3.601, 4.702], [0.327, 0.759, 2.826], [5.059, 0.227, 10.488], [0.266, 1.398, 9.796], [4.551, 0.59, 4.947], [10.702, 3.833, 9.19], [6.104, 8.715, 0.879], [9.142, 5.992, 8.207], [3.901, 9.01, 8.289], [2.252, 0.291, 8.164], [10.128, 4.084, 5.212], [1.345, 3.791, 10.805], [7.739, 9.457, 9.439], [8.188, 6.333, 11.718], [3.294, 9.66, 4.699], [0.095, 7.804, 5.622], [4.382, 11.303, 8.395], [2.825, 5.747, 0.195], [1.272, 1.656, 6.333], [9.227, 2.906, 3.395], [5.212, 10.786, 0.496], [2.39, 8.612, 2.691], [10.265, 0.978, 4.154], [0.229, 7.612, 3.239], [0.831, 10.292, 8.167], [7.107, 8.385, 2.955], [0.891, 3.058, 2.707], [9.37, 10.429, 0.716], [11.13, 7.139, 9.632], [1.999, 8.959, 6.615], [9.14, 6.055, 5.898]]}}, "run_times": ["melt and quenches on learned NEPs in LAMMPS, and an anneal on PET-MAD-S 1.6, 6 runs (109 to 110 atoms): 3,912 to 6,514 s each on 4 vCPUs (AMD EPYC).", "r²SCAN+rVV10 relaxation in VASP, 6 runs (109 to 110 atoms): 619 to 1,476 s each on 16 vCPUs (AMD EPYC, Intel Xeon).", "r²SCAN response to a field in VASP, 4 runs (109 to 110 atoms): 1,954 to 3,350 s each on 16 vCPUs (AMD EPYC).", "r²SCAN+rVV10 force constants in VASP, 4 runs (109 to 110 atoms): 647 to 1,004 s each on 16 vCPUs (AMD EPYC, Intel Xeon).", "r²SCAN+rVV10 elastic constants in VASP, 6 runs (109 to 110 atoms): 742 to 1,553 s each on 16 vCPUs (AMD EPYC, Intel Xeon).", "HSE06 levels in VASP, 4 runs (109 to 110 atoms): 91 to 141 s each on 16 vCPUs (AMD EPYC, Intel Xeon).", "r²SCAN optical spectrum in VASP, 4 runs (109 to 110 atoms): 656 to 737 s each on 16 vCPUs (AMD EPYC)."]}